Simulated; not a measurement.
{"material": "amorphous Si₇₀P₂₁Ca₉ oxide", "family": "silicate glasses and oxynitrides", "design": {"base": "Si", "second": "Ca", "second_percent": 9, "third": "P", "third_percent": 21, "fourth": null, "fourth_percent": 0, "nitrogen": 0}, "nominal_atomic_percent": {"Ca": 2.99, "O": 66.83, "P": 6.97, "Si": 23.22}, "method": "One cell of this glass, which learned potentials quenched from the melt and DFT then relaxed. One cell's values scatter about the glass's. Springs kept the hot anions from pairing. So fast a quench leaves more disorder than a real glass has, and the composition may really crystallise or unmix. VASP then calculated the cells in r²SCAN+rVV10 at one k-point, without spin. A cell counts as relaxed if no force is over 0.15 eV/Å. A learned potential proposes how the ions follow a strain or a field, and directions in which it slides are pinned. That can leave one cell's modulus a fifth too high. The moduli are Voigt's averages, an upper bound. Neighbours are counted within 1.32 times the cation's usual distance to its three nearest anions, and their means are over the cations. The mean bond length averages each kind of bond's median. The formation energy is from the elements' crystals and molecules, whose runs had their own cutoff and k-meshes, with no correction. The electrons' responses are plain r²SCAN's. The spectrum is of independent electrons on a finer mesh, with the empty bands raised by HSE06's shift. Tauc's line is fitted where α is 30,000 to 200,000 per cm, and no gap is given where it ends well below the cells' lowest transitions. The index is at 633 nm, from ε∞ in a finite field, with that spectrum's dispersion.", "check_against_measurements": {"summary": "Against measurements on dense films and bulk glasses of oxides and oxynitrides, this method's mean error, and its root-mean-square error in a change, were: density 1% low and 5% (45 cases); Young's modulus 18% low and 21% (29 cases); index 1% high and 3% (34 cases); dielectric constant κ 3% low and 37% (76 cases); Tauc gap 13% low and 23% (31 cases, and 1 with no value). Over amorphous materials of all sorts, they were 1% high and 2% for 50 bond lengths, and 1% high and 13% for 53 coordination numbers. No formation energy or thermal conductivity was compared.", "properties": {"density": {"bar": "met", "least_change_taken_as_resolved": "12%"}, "Young's modulus": {"bar": "missed, with an error in a change of 21% (23% among films), against a bar of 11% and 64% for predicting no change", "least_change_taken_as_resolved": "26%"}, "refractive index": {"bar": "missed, with an error in a change of 4.1% among films, against a bar of 3.5% and 19% for predicting no change", "least_change_taken_as_resolved": "7%"}, "dielectric constant κ": {"bar": "missed, with an error in a change of 37% (45% among films), against a bar of 15% and 90% for predicting no change", "least_change_taken_as_resolved": "57%"}, "Tauc gap": {"bar": "missed, with an error in a change of 23%, against a bar of 9% and 39% for predicting no change", "least_change_taken_as_resolved": "26%"}, "mean bond length": {"bar": "missed, with an error in a change of 2.7% among films, against a bar of 2% and 22% for predicting no change", "least_change_taken_as_resolved": "4%"}, "mean coordination number": {"bar": "missed, with an error in a change of 13% (15% among films), against a bar of 10% and 69% for predicting no change", "least_change_taken_as_resolved": "17%"}}}, "atoms_in_the_cell": {"Ca": 3, "O": 69, "P": 8, "Si": 23}, "density_g_per_cm3": 2.388, "youngs_modulus_gpa": 63.655, "mean_coordination": 4.235, "mean_bond_length_angstrom": 1.702, "formation_energy_ev_per_atom": -2.823, "static_dielectric_constant": 4.687, "refractive_index": 1.501, "tauc_gap_ev": 7.526, "bulk_modulus_gpa": 33.401, "shear_modulus_gpa": 26.918, "electronic_dielectric_constant": 2.228, "hse06_gap_between_levels_at_gamma_ev": 6.437, "failures": [], "structure_from_the_learned_potential": {"cubic_cell_side_angstrom": 11.373, "positions_angstrom": {"Ca": [[4.853, 1.516, 4.273], [7.713, 3.414, 2.172], [8.819, 2.841, 5.162]], "O": [[9.867, 7.895, 10.687], [2.836, 7.24, 3.569], [0.774, 4.017, 1.269], [2.158, 1.063, 5.154], [9.514, 0.86, 10.809], [4.504, 4.455, 7.999], [8.183, 2.88, 0.015], [6.477, 10.029, 5.627], [2.469, 9.311, 8.825], [8.077, 5.742, 1.641], [4.059, 10.902, 5.674], [7.627, 8.516, 9.731], [2.269, 7.772, 6.714], [4.124, 7.526, 0.195], [4.528, 2.455, 6.444], [3.159, 2.894, 1.0], [1.011, 1.582, 0.34], [5.6, 3.425, 1.327], [8.133, 6.156, 10.677], [4.625, 8.905, 7.27], [8.066, 2.403, 7.217], [0.546, 3.084, 5.226], [8.803, 6.854, 8.165], [9.117, 4.684, 4.0], [7.266, 5.337, 5.685], [6.241, 6.287, 8.892], [0.616, 6.372, 2.537], [0.234, 4.935, 6.899], [10.496, 5.814, 0.545], [4.209, 5.215, 10.433], [7.725, 11.292, 7.461], [0.562, 7.808, 4.79], [2.538, 3.971, 6.55], [6.598, 3.094, 4.442], [2.387, 0.008, 10.389], [11.017, 0.781, 4.353], [3.966, 3.365, 3.309], [8.846, 1.579, 3.183], [4.709, 4.826, 5.563], [4.603, 8.53, 4.65], [1.558, 5.293, 4.714], [7.4, 10.087, 2.324], [7.485, 1.344, 9.448], [9.103, 7.945, 1.666], [5.44, 0.453, 2.467], [7.147, 0.625, 0.405], [3.706, 6.928, 8.657], [9.769, 1.009, 8.417], [7.87, 7.141, 3.891], [9.585, 10.004, 9.299], [8.82, 11.099, 5.046], [3.81, 5.214, 1.619], [8.683, 9.911, 0.185], [2.414, 9.71, 4.047], [1.284, 10.108, 6.24], [0.021, 10.818, 11.027], [1.844, 6.142, 0.18], [0.428, 11.216, 8.688], [9.608, 6.659, 5.743], [4.024, 8.998, 2.303], [9.879, 10.399, 2.659], [6.184, 7.583, 1.792], [1.846, 10.795, 1.448], [2.724, 0.286, 7.68], [5.592, 9.851, 0.511], [1.413, 2.12, 2.894], [6.078, 5.408, 3.321], [11.034, 8.251, 7.205], [8.608, 8.953, 6.634]], "P": [[8.109, 1.483, 10.931], [8.288, 1.234, 8.086], [3.389, 8.7, 3.653], [4.115, 3.853, 6.621], [1.349, 0.028, 0.225], [8.977, 9.048, 10.323], [4.244, 3.687, 1.867], [1.135, 4.384, 5.904]], "Si": [[0.933, 1.723, 4.348], [3.467, 6.035, 0.251], [1.329, 6.702, 3.915], [0.599, 5.608, 1.105], [10.486, 0.005, 9.662], [4.721, 5.738, 9.002], [7.687, 6.867, 9.327], [6.313, 11.004, 1.478], [8.542, 5.937, 4.795], [5.02, 8.481, 1.136], [2.498, 11.2, 6.129], [9.102, 6.63, 0.575], [6.146, 4.597, 4.743], [3.263, 8.251, 7.901], [9.536, 7.671, 6.973], [8.816, 9.522, 1.798], [7.052, 6.529, 2.631], [0.915, 8.521, 6.21], [1.6, 2.661, 1.399], [9.597, 0.276, 3.688], [1.988, 10.875, 8.887], [7.968, 10.322, 6.149], [4.971, 9.578, 5.848]]}}, "structure_relaxed_by_dft": {"cubic_cell_side_angstrom": 11.377, "positions_angstrom": {"Ca": [[4.848, 1.517, 4.266], [7.721, 3.423, 2.162], [8.805, 2.842, 5.154]], "O": [[9.854, 7.885, 10.706], [2.838, 7.243, 3.595], [0.769, 4.022, 1.307], [2.16, 1.067, 5.162], [9.51, 0.833, 10.821], [4.483, 4.462, 7.985], [8.191, 2.858, 0.031], [6.492, 10.031, 5.635], [2.488, 9.313, 8.828], [8.078, 5.741, 1.637], [4.065, 10.906, 5.678], [7.626, 8.514, 9.735], [2.281, 7.782, 6.703], [4.119, 7.524, 0.187], [4.509, 2.462, 6.437], [3.16, 2.909, 1.017], [1.019, 1.59, 0.337], [5.599, 3.439, 1.332], [8.118, 6.155, 10.681], [4.636, 8.901, 7.269], [8.103, 2.402, 7.22], [0.563, 3.093, 5.216], [8.805, 6.855, 8.168], [9.118, 4.684, 3.997], [7.265, 5.347, 5.678], [6.233, 6.29, 8.886], [0.619, 6.394, 2.527], [0.225, 4.925, 6.897], [10.497, 5.808, 0.537], [4.205, 5.205, 10.432], [7.741, 11.302, 7.47], [0.555, 7.831, 4.788], [2.537, 3.999, 6.523], [6.594, 3.098, 4.437], [2.388, 0.015, 10.394], [11.016, 0.791, 4.362], [3.974, 3.385, 3.315], [8.846, 1.581, 3.175], [4.707, 4.829, 5.562], [4.612, 8.541, 4.649], [1.529, 5.308, 4.713], [7.39, 10.096, 2.323], [7.506, 1.353, 9.45], [9.092, 7.943, 1.673], [5.427, 0.464, 2.457], [7.149, 0.605, 0.388], [3.699, 6.922, 8.66], [9.782, 0.994, 8.431], [7.873, 7.144, 3.886], [9.6, 9.981, 9.318], [8.823, 11.115, 5.054], [3.815, 5.222, 1.619], [8.677, 9.903, 0.188], [2.424, 9.713, 4.056], [1.291, 10.116, 6.251], [0.034, 10.827, 11.047], [1.842, 6.128, 0.176], [0.435, 11.197, 8.697], [9.614, 6.662, 5.74], [4.022, 8.974, 2.309], [9.876, 10.4, 2.666], [6.19, 7.583, 1.768], [1.868, 10.819, 1.447], [2.734, 0.292, 7.688], [5.579, 9.855, 0.509], [1.42, 2.104, 2.897], [6.07, 5.426, 3.32], [11.052, 8.238, 7.219], [8.63, 8.958, 6.643]], "P": [[8.116, 1.468, 10.94], [8.311, 1.233, 8.091], [3.393, 8.7, 3.663], [4.101, 3.86, 6.611], [1.358, 0.039, 0.228], [8.971, 9.041, 10.337], [4.247, 3.701, 1.874], [1.128, 4.392, 5.897]], "Si": [[0.935, 1.723, 4.354], [3.466, 6.032, 0.245], [1.319, 6.718, 3.915], [0.593, 5.61, 1.107], [10.495, 11.366, 9.673], [4.715, 5.731, 8.998], [7.681, 6.863, 9.324], [6.302, 11.012, 1.471], [8.548, 5.942, 4.794], [5.013, 8.481, 1.132], [2.507, 11.208, 6.135], [9.104, 6.63, 0.569], [6.139, 4.605, 4.735], [3.274, 8.25, 7.898], [9.549, 7.667, 6.978], [8.81, 9.523, 1.806], [7.053, 6.536, 2.621], [0.917, 8.528, 6.214], [1.599, 2.664, 1.409], [9.597, 0.279, 3.692], [2.001, 10.875, 8.892], [7.982, 10.325, 6.162], [4.985, 9.584, 5.852]]}}, "run_times": ["melt and quench on the learned potential PET-MAD-S 1.6 (with VASP's single points, to correct its pressure), 6 runs (96 to 103 atoms): 6,326 to 9,126 s each on 4 vCPUs (AMD EPYC).", "r²SCAN+rVV10 relaxation in VASP, 6 runs (96 to 103 atoms): 228 to 824 s each on 16 vCPUs (AMD EPYC, Intel Xeon).", "r²SCAN response to a field in VASP, 4 runs (96 to 103 atoms): 1,224 to 2,839 s each on 16 vCPUs (AMD EPYC).", "r²SCAN response to a field in VASP (again, by damped steps, as the Born charges had missed their sum rule), 4 runs (96 to 103 atoms): 1,812 to 2,414 s each on 16 vCPUs (AMD EPYC).", "r²SCAN+rVV10 force constants in VASP, 4 runs (96 to 103 atoms): 394 to 751 s each on 16 vCPUs (AMD EPYC).", "r²SCAN+rVV10 elastic constants in VASP, 5 runs (96 to 103 atoms): 846 to 1,414 s each on 16 vCPUs (AMD EPYC).", "HSE06 levels in VASP, 4 runs (96 to 103 atoms): 159 to 360 s each on 16 vCPUs (AMD EPYC, Intel Xeon).", "r²SCAN optical spectrum in VASP, 4 runs (96 to 103 atoms): 516 to 1,106 s each on 16 vCPUs (AMD EPYC).", "r²SCAN+rVV10 elastic constants in VASP, with no result: 1,118 s on 16 vCPUs (AMD EPYC)."]}